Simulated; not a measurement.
{"formula": "YPdGe2", "space_group": "Immm", "property": "optical response and colour of a metal", "method": {"name": "r²SCAN", "program": "dft", "known_error": "In our tests on 21 metals, its reflectance near 633 nm missed the measured one by 4 percentage points in the median, but by 19 to 28 in copper, TiN and AuAl₂, and in an earlier test by 38 in VN."}, "notes": ["The spectrum is that of independent particles, without local fields or spin–orbit coupling. The free electrons' damping isn't calculated, but taken as 0.1 eV. The transitions between bands are smeared by 0.1 eV, and their lifetimes, which would smooth peaks and dips, are left out.", "A reflectance is a flat surface's at normal incidence, and the colour is that of its mirror reflection in daylight. They and ε are means over polarisations. The film is free-standing and has that mean ε, and the sunlight is AM1.5G. The sphere is far smaller than the wavelength, and a value for a range is a mean over photon energy.", "The lowest plasmon is taken as the first energy at which ε₁ rises through zero with an ε₂ under 2, or under 5 if that zero is sharp. The strongest peak of energy loss can lie far higher. Over 8 eV ε₁ often grazes zero, so the plasmon can be many eV wide, and another zero could have counted. Its energy hasn't been tested against measurement."], "caution": "The crystal's structure or ground state is in some doubt; see the notes after the results.", "values": {"unscreened_plasma_energy_of_free_electrons_eV": 3.74, "least_unscreened_plasma_energy_over_polarisations_eV": 2.66, "polarisation_of_plasmon_and_onset": "along a", "lowest_plasmon_eV": 15.62, "interband_onset_eV": null, "reflectance_percent": {"450 nm": 49, "550 nm": 51, "633 nm": 53, "650 nm": 53}, "permittivity_at_633_nm": {"ε1": 0.97, "ε2": 20}, "interband_ε2": {"0.5 eV": 47, "0.75 eV": 31, "1 eV": 21, "1.25 eV": 24, "1.5 eV": 24, "2 eV": 20, "3 eV": 14, "5 eV": 9.0}, "colour_CIELAB": {"L*": 77, "a*": 2, "b*": 2, "C*": 3}, "sunlight_absorbed_by_an_opaque_piece_percent": 45, "daylight_through_a_10_nm_film_percent": 26, "width_of_hyperbolic_range_eV": 0.0, "absorption_of_a_small_sphere_in_water_um2_per_um3": {"400 to 700 nm": 15, "700 to 1350 nm": 5.7}, "mean_interband_ε2_from_800_to_2500_nm": 28}, "structure": {"cell": {"a": 4.307, "b": 8.72, "c": 16.439}, "sites": [["Y", "4g", 0, 0.242, 0], ["Y", "4i", 0, 0, 0.2008], ["Pd", "8l", 0, 0.2488, 0.3521], ["Ge", "4i", 0, 0, 0.4264], ["Ge", "4j", 0.5, 0, 0.0737], ["Ge", "8l", 0, 0.35, 0.1988]], "relaxed_in": "r²SCAN", "starting_structure": "a calculated one from the Materials Project"}, "ground_state": {"method": "r²SCAN", "program": "dft", "energy_above_hull_meV_per_atom": 6, "magnetic_order": "none"}, "notes_on_the_results": {"notes": ["The free electrons' plasma energy is 3.74 eV (4.4 along a, 2.7 along b and 4.0 along c). The plasmon is given for light polarised along a, where the crystal conducts best. That polarisation's ε₁ first rises through zero at 1.29 eV, but with an ε₂ of 13 that is too damped to count as a plasmon. The lowest zero that is sharp, or has little loss, is the plasmon at 15.62 eV.", "For light polarised along a, the ε₂ of the transitions between bands is already over 1 at 0.3 eV, the lowest energy that is looked at, so no onset is given. A clear window, in which it stays under 1 just above the plasmon, is looked for only where the plasmon lies under 5 eV.", "At 633 nm, by axis, ε is 7.6 + 15i along a, 0.94 + 24i along b and −5.7 + 22i along c. Depending on the polarisation, it reflects 44% along a, 56% along b and 60% along c, a contrast of 17 points by the unrounded values.", "The absorption of a small sphere of it in water has no strong, clear peak between 0.5 and 5 eV, but rises to 56 μm² per μm³ by 5 eV. The sphere's plasmon needs ε₁ near −3.5 and a small ε₂.", "From 1.32 eV to 3.41 eV, ε₁ is negative for one polarisation and positive for another, and that is the widest of several such stretches. But to count as hyperbolic it has to be larger in size than ε₂ in both, and no such range is 0.05 eV wide. Within that stretch it comes nearest at 2.12 eV, where ε is 7.2 + 17i along a, −0.28 + 20i along b and −5.5 + 18i along c.", "The remaining notes are on the crystal's structure and ground state.", "Learned potentials relaxed some other structures of this formula and put them higher, and DFT didn't calculate them, so one may still be lower."]}, "run_times": {"this_property": ["r²SCAN single point with independent-particle optics (16 atoms, 225 k-points, 245 bands, k·p interpolation between the k-points): 75 s on 16 vCPUs (AMD EPYC)."]}}